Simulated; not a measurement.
{"formula": "BaCa5Te6", "space_group": "C2/m", "property": "lattice thermal conductivity", "of": {"temperature_K": 300}, "method": {"name": "the phonons' Boltzmann equation with three-phonon, four-phonon and isotope scattering, and wave-like tunnelling between branches, on forces from r²SCAN+rVV10", "program": "The DFT code, phono3py 4.13 and FourPhonon 1.3, with our own scripts for the force constants", "known_error": "In our test of r²SCAN near 300 K on 44 crystals that are bonded in three dimensions, it lay typically 13% above single crystals' measured values and 50% above polycrystals', and one in ten was off by a factor of 2."}, "notes": ["Ba and Ca are ordered here on sites with like surroundings, over which a real sample may mix them at random. The conductivity is the ordered model's. Scattering by disorder is left out, so the disordered alloy's may be several times lower, above all where it mixes unlike masses.", "The conductivity is a mean over directions, for the perfect lattice as it is at 0 K, whether or not that survives to this temperature.", "The force constants were fitted to the forces in 118 randomly displaced supercells, with Born charges found by perturbation theory with r²SCAN.", "The strongest bonds set the cubic forces' share, which says little of a loosely held atom.", "The carriers' medians are weighted by the heat that each mode carries, and that of the free path needn't be the product of the other two. These medians follow whichever modes still carry the heat, so more scattering can raise them.", "Branches are counted from the lowest at each wavevector.", "The phonons' mesh has 810 wavevectors, and a listed mode's share of the heat is that of all its equivalent wavevectors together. The modes nearest Γ also stand for the longer waves that the mesh misses, so their shares, and those of the lowest frequencies, depend on the mesh.", "Tunnelling between branches is in the conductivity, and is left out of the shares of the heat and of the medians.", "An element's sites are numbered in the order in which the structure lists them.", "Wavevectors q are in the reciprocal axes of the conventional cell. After ≡ comes the shortest equivalent one.", "The values leave out spin–orbit coupling.", "The remaining notes are on the crystal's structure and ground state.", "The gap in r²SCAN+rVV10 is typically 20 to 30% too narrow, by our tests.", "With spin–orbit coupling a gap in r²SCAN+rVV10 is usually too narrow, so it needn't be nearer the real one than the gap without."], "values": {"conductivity_W_per_m_K": 4.3, "conductivity_by_axis_W_per_m_K": {"a": 4.5, "b": 4.0, "c": 4.7}, "principal_conductivities_W_per_m_K": [3.9, 4.0, 5.0], "isotopically_pure_conductivity_W_per_m_K": 4.4, "conductivity_in_100_nm_grains_W_per_m_K": 2.5, "conductivity_by_axis_within_one_100_nm_grain_W_per_m_K": {"a": 2.7, "b": 2.2, "c": 2.8}, "frequency_below_which_heat_is_carried_in_100_nm_grains_cm-1": {"50%": 51, "90%": 98}, "percent_of_heat_by_the_lowest_three_branches_in_100_nm_grains": 59, "lattice_thermal_diffusivity_mm2_per_s": 3.6, "isochoric_heat_capacity_MJ_per_m3_K": 1.19, "heat_carriers": {"median_free_path_nm": 51, "median_speed_km_per_s": 1.9, "median_lifetime_ps": 23, "percent_of_heat_capacity_that_carries_half_the_heat": 1.4}, "frequency_below_which_heat_is_carried_cm-1": {"50%": 38, "90%": 81}, "percent_of_heat_by_frequency_cm-1": {"0 to 20": 27, "20 to 40": 27, "40 to 60": 24, "60 to 80": 12, "80 to 100": 5, "100 to 120": 3, "over 120": 2}, "percent_of_heat_by_branch": {"1": 39, "2": 18, "3": 18, "4": 2, "5": 3, "6": 3, "7 to 36": 17}, "modes_that_carry_the_most_heat": [{"branch": 1, "at": "q = (0, 1/5, 0)", "equivalent_wavevectors": 2, "frequency_cm-1": 10, "speed_km_per_s": 2.0, "lifetime_ps": 1100, "percent_of_heat": 4.9}, {"branch": 2, "at": "q = (1/9, 0, −1/9)", "equivalent_wavevectors": 2, "frequency_cm-1": 11, "speed_km_per_s": 1.9, "lifetime_ps": 730, "percent_of_heat": 3.0}, {"branch": 1, "at": "q = (1/9, 0, −1/9)", "equivalent_wavevectors": 2, "frequency_cm-1": 11, "speed_km_per_s": 1.9, "lifetime_ps": 730, "percent_of_heat": 3.0}, {"branch": 3, "at": "q = (0, 0, 1/9)", "equivalent_wavevectors": 2, "frequency_cm-1": 19, "speed_km_per_s": 3.7, "lifetime_ps": 180, "percent_of_heat": 2.7}, {"branch": 3, "at": "q = (1/9, 0, 0)", "equivalent_wavevectors": 2, "frequency_cm-1": 18, "speed_km_per_s": 3.7, "lifetime_ps": 150, "percent_of_heat": 2.3}, {"branch": 1, "at": "q = (1/9, 1/5, 1/9)", "equivalent_wavevectors": 4, "frequency_cm-1": 19, "speed_km_per_s": 1.8, "lifetime_ps": 370, "percent_of_heat": 2.0}, {"branch": 1, "at": "q = (0, 1/5, 1/9)", "equivalent_wavevectors": 4, "frequency_cm-1": 14, "speed_km_per_s": 2.0, "lifetime_ps": 250, "percent_of_heat": 1.9}, {"branch": 1, "at": "q = (1/9, 1/5, 0)", "equivalent_wavevectors": 4, "frequency_cm-1": 14, "speed_km_per_s": 2.0, "lifetime_ps": 220, "percent_of_heat": 1.7}], "heat_capacity_weighted_anharmonic_linewidth_percent_of_frequency": 1.6, "cubic_forces_at_classical_thermal_displacements_percent_of_harmonic": 20, "four_phonon_percent_of_heat_carrying_phonons_scattering": 8, "tunnelling_percent_of_conductivity": 5}, "structure": {"cell": {"a": 7.926, "b": 13.724, "c": 7.918, "beta": 109.57}, "sites": [["Ba", "2a", 0, 0, 0], ["Ca", "2d", 0, 0.5, 0.5], ["Ca", "4g", 0, 0.3323, 0], ["Ca", "4h", 0, 0.1632, 0.5], ["Te", "4i", 0.2622, 0, 0.7416], ["Te", "8j", 0.2391, 0.3257, 0.7414]], "relaxed_in": "r²SCAN+rVV10", "starting_structure": "a calculated one from the Alexandria database"}, "ground_state": {"method": "r²SCAN+rVV10", "program": "dft", "energy_above_hull_meV_per_atom": 25, "magnetic_order": "none"}, "notes_on_the_results": {"notes": ["The direction of the lowest principal value lies 29° from the normal to b and c.", "The conductivity would be 9% higher without four-phonon scattering, and unchanged in the relaxation-time approximation.", "Our own correction for the longest sound waves, which phono3py's mesh samples poorly, gives 11% of the conductivity.", "The grains' walls are taken to scatter every phonon. The conductivity in grains includes 0.20 W/(m K) of tunnelling, which was calculated again with the walls' scattering added to the modes' widths. The values by axis within one grain include tunnelling.", "Tunnelling isn't calculated again for the mean values without four-phonon scattering and with one isotope of each element, but is held at 0.19 W/(m K).", "By the fitted force constants, the lowest optical mode at Γ is 66 cm⁻¹, with 61% of its kinetic energy on Te (36% on Te2 and 25% on Te1) and 33% on Ba; and the lowest mode of the waves that double the cell, at the zone-boundary point q = (1, 0, 0) ≡ (0, 1, 0), is 42 cm⁻¹, with 58% of its kinetic energy on Te (44% on Te1 and 14% on Te2), 30% on Ba and 12% on Ca. A mode can be low because its atoms are heavy, so these shares needn't show which atom is held most loosely.", "A separate calculation of its harmonic spectrum, by frozen waves, found no imaginary mode at its own wavevectors."]}, "run_times": {"this_property": ["Drawing of randomly displaced supercells: 2 s on 4 vCPUs (AMD EPYC).", "r²SCAN+rVV10 single point, 122 runs: from 8 s (36 atoms, 4 k-points) to 37 s (60 atoms, 9 k-points) on 16 vCPUs, summing to 32 min.", "r²SCAN DFPT permittivity and Born charges with their ground state (12 atoms, 36 k-points, further k-points of its own for the field's response): 49 s on 16 vCPUs (AMD EPYC).", "phono3py and FourPhonon, phonon Boltzmann transport with three-phonon scattering and randomly sampled four-phonon processes, after a fit of force constants to given forces (12 atoms, 810 three-phonon q-points): 6.8 min on 16 vCPUs (AMD EPYC).", "Together these used 11 vCPU-hours."]}}